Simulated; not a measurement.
{"formula": "K3Tm(PO4)2", "space_group": "P2_1/m", "property": "electric field gradients and quadrupole couplings", "method": {"name": "r²SCAN", "program": "our DFT code", "known_error": "In our tests on 74 crystals, 83 quadrupole couplings of various elements lay typically 10% from the measured ones, and within 25% four times in five, though small ones can be far off."}, "notes": ["The gradients are for atoms at rest. Vzz is the tensor's principal value of largest size. A coupling is the size of eQVzz/h, for the isotope's tabulated quadrupole moment Q (Stone, IAEA, INDC(NDS)-0833, 2021). A site's number counts its element's sites in the structure's order.", "Any hyperfine field from the 4f moments of Tm is left out.", "The remaining notes are on the crystal's structure and ground state.", "Tm is calculated as trivalent, with its 4f electrons held in the core, so their moment and levels are left out. Its PAW file is pslibrary's, regenerated with an added f projector that was set by agreement with VASP.", "Tm's empty 4f level may really lie below the conduction band, and narrow the gap.", "The gap in r²SCAN is usually too narrow, unless a real 4f level lies inside it."], "values": {"sites": {"K1": {"Vzz_1e21_V_per_m2": -2.35, "asymmetry": 0.12, "Vzz_axis": "at 15° to its shortest bond (to O)", "isotope": "39K", "quadrupole_coupling_size_MHz": 3.43, "highest_NQR_line_MHz": 1.72}, "K2": {"Vzz_1e21_V_per_m2": 2.19, "asymmetry": 0.5, "Vzz_axis": "at 33° to its shortest bond (to O)", "isotope": "39K", "quadrupole_coupling_size_MHz": 3.19, "highest_NQR_line_MHz": 1.66}, "K3": {"Vzz_1e21_V_per_m2": -1.26, "asymmetry": 0.08, "Vzz_axis": "towards a neighbouring O", "isotope": "39K", "quadrupole_coupling_size_MHz": 1.83, "highest_NQR_line_MHz": 0.917}, "Tm": {"Vzz_1e21_V_per_m2": null}, "P1": {"Vzz_1e21_V_per_m2": -0.47, "asymmetry": 0.25}, "P2": {"Vzz_1e21_V_per_m2": -1.84, "asymmetry": 0.36}, "O1": {"Vzz_1e21_V_per_m2": 7.2, "asymmetry": 0.35, "isotope": "17O", "quadrupole_coupling_size_MHz": 4.45, "highest_NQR_line_MHz": 1.31}, "O2": {"Vzz_1e21_V_per_m2": 7.52, "asymmetry": 0.25, "isotope": "17O", "quadrupole_coupling_size_MHz": 4.65, "highest_NQR_line_MHz": 1.38}, "O3": {"Vzz_1e21_V_per_m2": 9.38, "asymmetry": 0.03, "isotope": "17O", "quadrupole_coupling_size_MHz": 5.81, "highest_NQR_line_MHz": 1.74}, "O4": {"Vzz_1e21_V_per_m2": 7.73, "asymmetry": 0.01, "isotope": "17O", "quadrupole_coupling_size_MHz": 4.78, "highest_NQR_line_MHz": 1.44}, "O5": {"Vzz_1e21_V_per_m2": 8.33, "asymmetry": 0.36, "isotope": "17O", "quadrupole_coupling_size_MHz": 5.16, "highest_NQR_line_MHz": 1.51}, "O6": {"Vzz_1e21_V_per_m2": 8.86, "asymmetry": 0.11, "isotope": "17O", "quadrupole_coupling_size_MHz": 5.48, "highest_NQR_line_MHz": 1.64}}}, "structure": {"cell": {"a": 7.355, "b": 5.594, "c": 9.275, "beta": 90.83}, "sites": [["K", "2e", 0.0033, 0.25, 0.1913], ["K", "2e", 0.2964, 0.25, 0.9199], ["K", "2e", 0.865, 0.25, 0.5869], ["Tm", "2e", 0.5073, 0.25, 0.2877], ["P", "2e", 0.3177, 0.25, 0.5725], ["P", "2e", 0.726, 0.25, 0.9083], ["O", "2e", 0.2152, 0.25, 0.4257], ["O", "2e", 0.52, 0.25, 0.535], ["O", "2e", 0.6674, 0.25, 0.0677], ["O", "2e", 0.9327, 0.25, 0.8964], ["O", "4f", 0.2685, 0.0252, 0.6613], ["O", "4f", 0.3522, 0.525, 0.168]], "relaxed_in": "r²SCAN", "starting_structure": "a calculated one from the Materials Project"}, "ground_state": {"method": "r²SCAN", "program": "our DFT code", "energy_above_hull_meV_per_atom": 0, "magnetic_order_without_4f_moments": "none"}, "notes_on_the_results": {"notes": ["In 10²¹ V/m², Vzz comes out as −16.8 (asymmetry 0.65) at Tm. That isn't given as a value, since the 4f electrons are frozen as a round shell, which leaves out their own gradient."]}, "run_times": {"this_property": ["Our DFT code, r²SCAN single point with electric field gradients (28 atoms, 100 k-points): 11 s on 16 vCPUs (AMD EPYC)."]}}